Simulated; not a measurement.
{"material": "amorphous Si₀.₆Ta₀.₄O₁.₆N₀.₄ on monolayer WS₂", "family": "amorphous insulators on monolayer channels", "design": {"channel": "WS2", "host": "Si", "guest": "Ta", "share": 0.4, "nitrogen": 0.2}, "what": "one periodic stack of amorphous Si₀.₆Ta₀.₄O₁.₆N₀.₄ and monolayer WS₂, with two interfaces", "formula": "Ta16W12H8N16O68S24Si24", "method": "A stack is periodic, with one perfect trigonal prismatic sheet of 12 formula units between the two faces of a film of the insulator. The film was melted and quenched alone by the learned potential PET-MAD, with every mass set to 25 u, and four hydrogens on each face, which extra anions balance (two H₂O in an oxide). Restraints kept it within 21 Å, the anions apart, and each hydrogen on an anion near its face. That potential, with D3's dispersion, laid the sheet on the film and set the stack's height. Then r²SCAN+rVV10 relaxed its atoms for up to about eight steps at Γ, and r²SCAN at one other k-point lined up the sheet and the film's middle by the potentials at their atoms. The insulator's edges are medians over 6 cells of the glass alone, which PET-MAD quenched and r²SCAN relaxed. They are from PBE0 with 1/ε∞ of exact exchange, in one snapshot of PET-MAD's zero-point and 300 K vibrations. The sheet is cut from the 2H crystal, as r²SCAN+rVV10 relaxes that. Its edges are the free sheet's in HSE06, each moved as spin–orbit coupling moves r²SCAN's. The code is our DFT code, but for the crystal, the spin–orbit shifts and the glass's ε∞, which are VASP's.", "check_against_measurements": {"summary": "This method failed its check, against 20 barriers for holes by photoemission on MoS₂ and WS₂ of one or more layers. A change of insulator was 1.31 eV off (root mean square), where 0.5 was allowed and predicting no change gives 1.28. The values were 1.0 eV off, and the worst, one each of TiO₂ and ZnO, 2.5 eV. Three changes of channel on silica were 0.95 eV off, against 0.57. Six conduction edges by internal photoemission were from 0.4 eV too low to 1.4 eV too high. These figures are from before hydrogen was tethered to the anions in the melt. The channel's gap, which the barrier for electrons subtracts, is unchecked, as are the density, the permittivity and the bonds.", "properties": {}}, "caveats": ["The barriers rest on the dipoles of the film's faces, which the potential and the assumed amount of hydrogen set, and the standard errors leave that out. The potential feels no long-range field, and nothing keeps a film unpolarised. So a stack's barriers are for the film's middle, between faces whose own can differ by 2 eV. An insulator that is grown on a sheet may meet it quite differently, and its screening of the sheet's gap isn't included.", "A stack has a gap if r²SCAN gives it over 0.3 eV at its one k-point. The others are averaged in, and the mean is unsound if they are the majority.", "By our own rule, a cell is partly crystallised if its cations' strongest Bragg peak is over half a perfect crystal's. Glassy ones have 0.15 to 0.4 of it, and some lie between.", "The hybrid's gaps of these glasses can miss those of real films by about 2 eV either way. Silica's is 9.9 eV against a measured 8.9 (Afanas'ev and Stesmans, 2000).", "The quick quench leaves defects in some films, such as molecules of water, or silicon with under four anions."], "against_photoemission": "This very pair wasn't compared. In the check's SiO₂ on monolayer WS₂, the barrier for holes is 0.97 eV above one group's measured value. In the check's SiO₂ on multilayer WS₂, the insulator's conduction edge over the channel's valence edge is 0.59 eV above one group's measured value, and the barrier for holes is 0.85 eV above one group's measured value. Nitrogen moves the valence edge, and this design may miss by another amount.", "this_stack": {"electron_barrier_ev": 0.641, "hole_barrier_ev": 2.736, "r2scan_gap_at_one_k_point_ev": 1.794}, "mean_of_all_stacks": {"electron_barrier_ev": 1.044, "hole_barrier_ev": 2.334, "percent_with_a_gap": 81.25}, "partly_crystallised": false, "strongest_bragg_peak_of_the_cations": 0.274, "closest_pair_across_without_hydrogen": {"atoms": "S–O", "angstrom": 2.88}, "hydrogens_on_no_anion": 0, "oxygens_with_two_or_more_hydrogens": 0, "silicons_with_under_four_anions": 1, "quench_ps": 14.1, "structure_from_learned_potential": {"lattice_angstrom": [[10.97, 0.0, 0.0], [-5.485, 9.5, 0.0], [0.0, 0.0, 27.856]], "sites_fractional": [["W", 0.1598, 0.6567, 0.0559], ["S", 0.8262, 0.3242, 0.999], ["S", 0.8271, 0.3239, 0.1114], ["W", 0.327, 0.9909, 0.0559], ["S", 0.9939, 0.6579, 0.0001], ["S", 0.9936, 0.6572, 0.1121], ["W", 0.1595, 0.1571, 0.055], ["S", 0.8279, 0.8246, 0.0006], ["S", 0.8265, 0.8244, 0.112], ["W", 0.3265, 0.4906, 0.0548], ["S", 0.9923, 0.156, 0.9992], ["S", 0.9941, 0.1585, 0.1113], ["W", 0.4938, 0.8246, 0.0556], ["S", 0.1602, 0.4915, 0.999], ["S", 0.1606, 0.4897, 0.1111], ["W", 0.4934, 0.324, 0.0551], ["S", 0.1603, 0.9899, 0.0], ["S", 0.1603, 0.9921, 0.1118], ["W", 0.6599, 0.6575, 0.0557], ["S", 0.3269, 0.3237, 0.9986], ["S", 0.3247, 0.3227, 0.1099], ["W", 0.8264, 0.9912, 0.056], ["S", 0.4946, 0.6584, 0.9993], ["S", 0.4924, 0.6566, 0.1113], ["W", 0.6601, 0.1571, 0.0555], ["S", 0.3261, 0.824, 0.9999], ["S", 0.3266, 0.8239, 0.1118], ["W", 0.827, 0.4907, 0.0557], ["S", 0.4928, 0.1567, 0.9994], ["S", 0.4935, 0.1586, 0.1115], ["W", 0.994, 0.824, 0.0561], ["S", 0.6608, 0.4918, 0.9994], ["S", 0.6592, 0.4904, 0.1114], ["W", 0.9932, 0.324, 0.055], ["S", 0.6605, 0.9905, 0.9995], ["S", 0.6603, 0.9913, 0.1119], ["Si", 0.1431, 0.436, 0.2688], ["O", 0.7436, 0.6393, 0.7621], ["N", 0.4884, 0.3754, 0.4549], ["O", 0.4434, 0.4532, 0.5543], ["Si", 0.2658, 0.6933, 0.751], ["N", 0.2442, 0.0494, 0.8555], ["Ta", 0.7654, 0.0891, 0.7486], ["O", 0.4822, 0.1373, 0.455], ["O", 0.9331, 0.7883, 0.6035], ["Si", 0.0939, 0.1223, 0.6308], ["O", 0.3595, 0.2423, 0.3663], ["Ta", 0.3212, 0.1621, 0.8011], ["O", 0.587, 0.4344, 0.7126], ["O", 0.2921, 0.4403, 0.2732], ["O", 0.8446, 0.5137, 0.4726], ["Ta", 0.8618, 0.333, 0.6465], ["O", 0.6102, 0.6396, 0.8317], ["O", 0.3337, 0.4331, 0.7371], ["O", 0.9532, 0.0856, 0.5991], ["O", 0.6561, 0.6908, 0.6373], ["Si", 0.3453, 0.3441, 0.2448], ["Ta", 0.0162, 0.1016, 0.2588], ["O", 0.4373, 0.1092, 0.7654], ["O", 0.3291, 0.6965, 0.5636], ["O", 0.4738, 0.8351, 0.644], ["O", 0.8795, 0.0084, 0.2188], ["O", 0.108, 0.5206, 0.3109], ["O", 0.9675, 0.0662, 0.3274], ["O", 0.9693, 0.9761, 0.5163], ["Si", 0.4106, 0.1932, 0.3187], ["Si", 0.0146, 0.5965, 0.4632], ["Si", 0.4248, 0.9893, 0.7301], ["O", 0.4991, 0.3354, 0.6211], ["O", 0.0048, 0.8279, 0.913], ["O", 0.62, 0.3121, 0.5287], ["N", 0.5631, 0.9594, 0.7416], ["O", 0.6721, 0.3522, 0.3898], ["O", 0.0615, 0.5131, 0.4257], ["O", 0.554, 0.986, 0.4013], ["O", 0.1011, 0.7258, 0.8333], ["O", 0.7819, 0.2846, 0.5869], ["O", 0.5341, 0.1573, 0.328], ["O", 0.4507, 0.3641, 0.8081], ["Si", 0.2024, 0.5633, 0.539], ["O", 0.9018, 0.8604, 0.8241], ["Ta", 0.1754, 0.4263, 0.7103], ["O", 0.2717, 0.4627, 0.4446], ["O", 0.7266, 0.5763, 0.5684], ["Ta", 0.2703, 0.8401, 0.5414], ["O", 0.4367, 0.9798, 0.5766], ["Ta", 0.0695, 0.8748, 0.8545], ["O", 0.3648, 0.4868, 0.6426], ["O", 0.8556, 0.4519, 0.7572], ["O", 0.8607, 0.07, 0.4189], ["Si", 0.1243, 0.879, 0.4039], ["O", 0.0332, 0.9116, 0.2628], ["N", 0.5532, 0.6983, 0.7286], ["O", 0.3869, 0.7241, 0.7918], ["O", 0.7299, 0.8384, 0.895], ["Si", 0.1074, 0.394, 0.43], ["Si", 0.1466, 0.8969, 0.2992], ["O", 0.7861, 0.1978, 0.8022], ["O", 0.272, 0.055, 0.2991], ["O", 0.1991, 0.4212, 0.5377], ["O", 0.4474, 0.3135, 0.2787], ["N", 0.1305, 0.5341, 0.7622], ["Si", 0.769, 0.7273, 0.5933], ["Si", 0.0606, 0.8254, 0.6427], ["N", 0.9793, 0.7211, 0.6911], ["Ta", 0.4908, 0.682, 0.6637], ["O", 0.0183, 0.2772, 0.2616], ["Si", 0.9365, 0.1501, 0.3686], ["O", 0.9402, 0.6071, 0.2652], ["Ta", 0.5378, 0.5114, 0.7601], ["N", 0.0182, 0.2728, 0.7539], ["O", 0.2985, 0.6387, 0.6987], ["O", 0.0587, 0.423, 0.6544], ["O", 0.8018, 0.0751, 0.5169], ["N", 0.1108, 0.633, 0.5155], ["O", 0.8221, 0.1909, 0.3449], ["O", 0.9956, 0.432, 0.8587], ["O", 0.139, 0.5426, 0.2268], ["N", 0.3015, 0.9661, 0.4025], ["O", 0.0467, 0.7396, 0.4365], ["Si", 0.7427, 0.808, 0.8391], ["O", 0.7454, 0.8419, 0.5641], ["Si", 0.1132, 0.0227, 0.4902], ["O", 0.1053, 0.9931, 0.652], ["Ta", 0.3316, 0.1659, 0.4282], ["Si", 0.0951, 0.6204, 0.2687], ["Ta", 0.6695, 0.1782, 0.3782], ["O", 0.4238, 0.0273, 0.6741], ["O", 0.2767, 0.8429, 0.741], ["N", 0.1127, 0.0139, 0.4297], ["Si", 0.3798, 0.915, 0.6299], ["N", 0.2031, 0.825, 0.6162], ["Si", 0.3809, 0.3783, 0.6051], ["N", 0.2029, 0.795, 0.2732], ["Si", 0.8476, 0.1587, 0.4655], ["Si", 0.4293, 0.9707, 0.4364], ["O", 0.2319, 0.2342, 0.6022], ["Ta", 0.9602, 0.3891, 0.792], ["Si", 0.5427, 0.8099, 0.7683], ["O", 0.2042, 0.1999, 0.229], ["O", 0.3847, 0.8734, 0.4833], ["O", 0.7716, 0.1863, 0.6924], ["O", 0.6796, 0.8866, 0.8044], ["Ta", 0.3509, 0.3911, 0.4925], ["N", 0.7877, 0.4519, 0.6525], ["Ta", 0.6698, 0.3933, 0.5889], ["O", 0.4389, 0.4325, 0.1988], ["O", 0.0765, 0.2997, 0.3815], ["N", 0.1638, 0.1147, 0.7645], ["N", 0.7456, 0.2243, 0.4469], ["Si", 0.0448, 0.134, 0.7367], ["O", 0.8792, 0.0073, 0.7332], ["O", 0.0081, 0.2871, 0.4721], ["N", 0.2393, 0.196, 0.4914], ["Ta", 0.8196, 0.5693, 0.7148], ["O", 0.0643, 0.8376, 0.3492], ["O", 0.0966, 0.2067, 0.6811], ["O", 0.1796, 0.9355, 0.5175], ["Si", 0.8663, 0.0003, 0.5501], ["Ta", 0.666, 0.3521, 0.4604], ["H", 0.9548, 0.8257, 0.2506], ["H", 0.8639, 0.5255, 0.28], ["H", 0.5269, 0.516, 0.2054], ["H", 0.307, 0.8375, 0.2676], ["H", 0.5584, 0.5968, 0.8607], ["H", 0.9491, 0.3793, 0.8871], ["H", 0.8057, 0.848, 0.9156], ["H", 0.0819, 0.6481, 0.8542]]}, "structure_after_r2scan": {"lattice_angstrom": [[10.97, 0.0, 0.0], [-5.485, 9.5, 0.0], [0.0, 0.0, 27.856]], "sites_fractional": [["W", 0.1541, 0.6205, 0.0494], ["S", 0.8204, 0.2877, 0.993], ["S", 0.8217, 0.2881, 0.1055], ["W", 0.3212, 0.9544, 0.0499], ["S", 0.988, 0.6212, 0.9929], ["S", 0.9878, 0.6207, 0.1059], ["W", 0.1535, 0.1199, 0.0488], ["S", 0.8221, 0.7874, 0.9938], ["S", 0.821, 0.7875, 0.1057], ["W", 0.3205, 0.4536, 0.0488], ["S", 0.9866, 0.1195, 0.9925], ["S", 0.9878, 0.1211, 0.1055], ["W", 0.4876, 0.7877, 0.0496], ["S", 0.1536, 0.4542, 0.9925], ["S", 0.1543, 0.4532, 0.1054], ["W", 0.4871, 0.2871, 0.049], ["S", 0.1559, 0.9536, 0.9934], ["S", 0.1543, 0.9549, 0.106], ["W", 0.654, 0.6205, 0.0494], ["S", 0.3203, 0.2866, 0.9923], ["S", 0.3189, 0.2856, 0.1046], ["W", 0.8205, 0.9544, 0.0495], ["S", 0.4881, 0.6217, 0.9929], ["S", 0.4868, 0.6199, 0.1055], ["W", 0.6539, 0.1209, 0.0496], ["S", 0.3212, 0.7879, 0.9934], ["S", 0.3204, 0.7868, 0.106], ["W", 0.8211, 0.4548, 0.0493], ["S", 0.4871, 0.1201, 0.9931], ["S", 0.4877, 0.1218, 0.106], ["W", 0.9887, 0.7877, 0.0496], ["S", 0.6542, 0.4544, 0.9929], ["S", 0.6536, 0.4537, 0.1056], ["W", 0.9876, 0.2872, 0.049], ["S", 0.6532, 0.9545, 0.9935], ["S", 0.6544, 0.9545, 0.1061], ["Si", 0.1326, 0.4296, 0.2698], ["O", 0.7572, 0.6545, 0.7682], ["N", 0.4844, 0.3712, 0.458], ["O", 0.4428, 0.4517, 0.5577], ["Si", 0.2597, 0.7133, 0.7486], ["N", 0.303, 0.0798, 0.8451], ["Ta", 0.7628, 0.1064, 0.7524], ["O", 0.4795, 0.1336, 0.4582], ["O", 0.9378, 0.7946, 0.6071], ["Si", 0.0981, 0.1281, 0.6382], ["O", 0.3548, 0.2383, 0.3691], ["Ta", 0.3415, 0.1981, 0.7971], ["O", 0.5975, 0.4724, 0.7127], ["O", 0.283, 0.436, 0.2736], ["O", 0.8432, 0.5093, 0.4752], ["Ta", 0.8706, 0.3467, 0.6486], ["O", 0.6136, 0.6787, 0.8348], ["O", 0.3396, 0.4462, 0.7428], ["O", 0.9565, 0.0913, 0.6065], ["O", 0.664, 0.7003, 0.6431], ["Si", 0.3355, 0.3376, 0.2461], ["Ta", 0.007, 0.0944, 0.2615], ["O", 0.4354, 0.146, 0.7503], ["O", 0.3278, 0.6943, 0.5652], ["O", 0.4806, 0.8417, 0.6438], ["O", 0.8673, 0.9986, 0.2232], ["O", 0.0966, 0.5132, 0.3119], ["O", 0.9665, 0.0654, 0.3312], ["O", 0.9781, 0.9811, 0.5246], ["Si", 0.4056, 0.1907, 0.3209], ["Si", 0.0127, 0.5948, 0.4649], ["Si", 0.4272, 0.0127, 0.724], ["O", 0.5021, 0.3418, 0.6264], ["O", 0.0417, 0.9246, 0.8984], ["O", 0.6186, 0.3169, 0.5326], ["N", 0.5599, 0.983, 0.7423], ["O", 0.6673, 0.3491, 0.394], ["O", 0.062, 0.5155, 0.4266], ["O", 0.5525, 0.9863, 0.4021], ["O", 0.0923, 0.77, 0.8211], ["O", 0.7835, 0.2926, 0.5904], ["O", 0.5332, 0.1599, 0.33], ["O", 0.478, 0.3972, 0.8118], ["Si", 0.2001, 0.5599, 0.5415], ["O", 0.8968, 0.8947, 0.8189], ["Ta", 0.1839, 0.44, 0.7134], ["O", 0.2721, 0.4683, 0.4491], ["O", 0.7268, 0.5842, 0.5719], ["Ta", 0.2707, 0.8382, 0.5401], ["O", 0.4401, 0.9754, 0.5732], ["Ta", 0.0927, 0.9405, 0.8384], ["O", 0.371, 0.4954, 0.6466], ["O", 0.8557, 0.4623, 0.7595], ["O", 0.8641, 0.0724, 0.4231], ["Si", 0.1199, 0.8778, 0.4065], ["O", 0.0266, 0.9058, 0.2656], ["N", 0.5582, 0.7219, 0.7331], ["O", 0.3778, 0.7478, 0.7913], ["O", 0.7433, 0.8887, 0.8951], ["Si", 0.109, 0.3976, 0.4325], ["Si", 0.1415, 0.8924, 0.3016], ["O", 0.7937, 0.2218, 0.8048], ["O", 0.2682, 0.0499, 0.3022], ["O", 0.1965, 0.4174, 0.5423], ["O", 0.4383, 0.3092, 0.2807], ["N", 0.1266, 0.5521, 0.759], ["Si", 0.7734, 0.7347, 0.598], ["Si", 0.0681, 0.8317, 0.645], ["N", 0.989, 0.7281, 0.6939], ["Ta", 0.4957, 0.6917, 0.6674], ["O", 0.0085, 0.2701, 0.2634], ["Si", 0.9382, 0.1512, 0.3723], ["O", 0.9327, 0.6057, 0.2657], ["Ta", 0.555, 0.5434, 0.7647], ["N", 0.0324, 0.294, 0.7605], ["O", 0.3034, 0.6507, 0.6996], ["O", 0.0672, 0.4236, 0.6558], ["O", 0.8115, 0.0831, 0.5215], ["N", 0.1083, 0.6287, 0.5174], ["O", 0.825, 0.1942, 0.3488], ["O", 0.0096, 0.4814, 0.8589], ["O", 0.1282, 0.5358, 0.2278], ["N", 0.2973, 0.9657, 0.405], ["O", 0.0429, 0.7392, 0.4397], ["Si", 0.7472, 0.8471, 0.8402], ["O", 0.7496, 0.85, 0.5693], ["Si", 0.112, 0.0243, 0.4927], ["O", 0.1126, 0.9981, 0.6568], ["Ta", 0.3298, 0.1643, 0.4313], ["Si", 0.0852, 0.6142, 0.2698], ["Ta", 0.6681, 0.1785, 0.3801], ["O", 0.4385, 0.0442, 0.6669], ["O", 0.2792, 0.8647, 0.7337], ["N", 0.1083, 0.0125, 0.4325], ["Si", 0.3862, 0.9195, 0.6274], ["N", 0.2083, 0.8311, 0.6165], ["Si", 0.3835, 0.3833, 0.6097], ["N", 0.1949, 0.7884, 0.2756], ["Si", 0.8496, 0.1617, 0.469], ["Si", 0.4269, 0.9691, 0.4371], ["O", 0.2338, 0.2404, 0.6087], ["Ta", 0.9686, 0.4113, 0.7957], ["Si", 0.5356, 0.8334, 0.77], ["O", 0.1945, 0.1909, 0.232], ["O", 0.3816, 0.8648, 0.4823], ["O", 0.7773, 0.2053, 0.6959], ["O", 0.6727, 0.9174, 0.806], ["Ta", 0.3504, 0.392, 0.4957], ["N", 0.7956, 0.4662, 0.6548], ["Ta", 0.6709, 0.4009, 0.5926], ["O", 0.4274, 0.4207, 0.1994], ["O", 0.08, 0.3003, 0.3849], ["N", 0.1413, 0.1075, 0.7811], ["N", 0.7416, 0.2197, 0.4501], ["Si", 0.0446, 0.1469, 0.7457], ["O", 0.8786, 0.028, 0.737], ["O", 0.008, 0.2943, 0.4749], ["N", 0.2353, 0.1978, 0.4929], ["Ta", 0.8248, 0.5821, 0.7179], ["O", 0.0597, 0.8349, 0.3519], ["O", 0.1084, 0.2117, 0.69], ["O", 0.1829, 0.9369, 0.5175], ["Si", 0.873, 0.0085, 0.5562], ["Ta", 0.6648, 0.3475, 0.4641], ["H", 0.9504, 0.8192, 0.2528], ["H", 0.8488, 0.5193, 0.2737], ["H", 0.4754, 0.5218, 0.2002], ["H", 0.2985, 0.8308, 0.2687], ["H", 0.5766, 0.6277, 0.8645], ["H", 0.014, 0.4578, 0.892], ["H", 0.827, 0.9124, 0.9139], ["H", 0.0741, 0.7004, 0.8457]]}, "definitions": "The barrier for holes is the channel's valence edge less the insulator's, and that for electrons is the insulator's conduction edge less the channel's. By our own rule, the glass's valence edge passes over one filled level for every 20 anions, which in oxides usually puts it 0.2 to 0.7 eV under the highest, and with nitrogen can put it further. Its conduction edge passes over up to as many empty levels that are spread over fewer than ten atoms.", "run_times": ["r²SCAN and HSE06 on the channel in our DFT code, 2 runs (3 to 12 atoms): 22 to 28 s each on 16 vCPUs (AMD EPYC, Intel Xeon).", "melt, quench and vibrations of the glass with PET-MAD, 6 runs (105 atoms): 845 to 952 s each on 4 vCPUs (Intel Xeon).", "r²SCAN relaxation of the glass in our DFT code, 6 runs (105 atoms): 141 to 367 s each on 16 vCPUs (AMD EPYC, Intel Xeon).", "levels of the glass in our DFT code, once with HSE06 and twice with dielectric-dependent PBE0, 6 runs (105 atoms): 187 to 433 s each on 16 vCPUs (AMD EPYC, Intel Xeon).", "melt and quench of the film with PET-MAD, 16 runs (132 atoms): 909 to 2,405 s each on 4 vCPUs (AMD EPYC, Intel Xeon).", "relaxation of the sheet on the film with PET-MAD and D3, 16 runs (168 atoms): 237 to 1,228 s each on 4 vCPUs (AMD EPYC, Intel Xeon).", "r²SCAN+rVV10 relaxation of the stack in our DFT code, 16 runs (168 atoms): 63 to 163 s each on 16 vCPUs (AMD EPYC, Intel Xeon)."]}